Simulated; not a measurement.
{"formula": "Ca2AgUS5", "space_group": "Cmc2_1", "property": "Bader charges", "method": {"name": "r²SCAN, with Bader's analysis of the density", "program": "our DFT code", "known_error": "In our tests on over 100 crystals, our DFT code's and VASP's mean charges of an element differed by 0.01 e in the median, and by about 0.3 e at most, in perchlorates, where our DFT code's match a calculation with all the electrons."}, "notes": ["Sites are numbered by element in the order of the structure's list, and are given only where an element's atoms differ by 0.05 e or more.", "A Bader charge is not an oxidation state: in a salt it's usually smaller, and in an alloy it also counts how the atoms share the space.", "Our own script averages the atoms' charges, and gives any maximum of the density on a bond between two like atoms of a non-metal or metalloid to those atoms.", "The values leave out spin–orbit coupling.", "The remaining notes are on the crystal's structure and ground state.", "A partly filled 5f shell has several states in r²SCAN, and a calculation can end in one that is up to 0.1 eV per atom above the lowest, with another gap and another ranking of the magnetic orders.", "The ground state's moments on uranium are the spins alone, without the orbital moments that spin–orbit coupling brings. The real moments on uranium, and their order, may be quite different, or they may vanish.", "r²SCAN puts the filled 5f levels of uranium too high and the empty ones too low, so the real gap may be much wider than r²SCAN's.", "With spin–orbit coupling a gap in r²SCAN is usually too narrow, so it needn't be nearer the real one than the gap without.", "r²SCAN can choose the wrong magnetic order, or give one to a crystal that really has none."], "caution": "The crystal's structure or ground state is in some doubt; see the notes after the results.", "values": {"mean_charges_e": {"Ag": 0.4, "Ca": 1.55, "U": 2.15, "S": -1.13}, "charges_of_unlike_sites_e": {"S1": -1.31, "S2": -1.24, "S3": -1.01, "S4": -1.09, "S5": -0.98}, "mean_basin_volumes_Å3": {"Ag": 20.9, "Ca": 14.4, "U": 18.2, "S": 29.4}}, "structure": {"cell": {"a": 4.016, "b": 16.84, "c": 12.711}, "sites": [["Ag", "4a", 0, 0.0773, 0], ["Ca", "4a", 0, 0.3936, 0.1209], ["Ca", "4a", 0, 0.4266, 0.7915], ["U", "4a", 0, 0.267, 0.4119], ["S", "4a", 0, 0.004, 0.1701], ["S", "4a", 0, 0.1143, 0.4454], ["S", "4a", 0, 0.2283, 0.0478], ["S", "4a", 0, 0.2515, 0.7762], ["S", "4a", 0, 0.4152, 0.3734]], "relaxed_in": "r²SCAN", "starting_structure": "a calculated one from the Alexandria database"}, "ground_state": {"method": "r²SCAN", "program": "our DFT code", "energy_above_hull_meV_per_atom": 56, "magnetic_order": "antiferromagnetic"}, "notes_on_the_results": {"notes": ["The remaining notes are on the crystal's structure and ground state.", "Started from a learned potential's guess instead, DFT relaxes the crystal into another form, with space group Cmc2_1 and 25.72 Å³ per atom, which is 12 meV per atom lower, and which the energy above the hull doesn't count.", "The ground state's band edges weren't searched for again with spin–orbit coupling, so its gap with that may be too wide."]}, "run_times": {"this_property": ["Our DFT code, r²SCAN single point with Bader charges (36 atoms, 72 k-points, spin-polarised): 3.3 min on 16 vCPUs (Intel Xeon)."]}}